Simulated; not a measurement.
{"formula": "CaNb2O3(PO4)2", "space_group": "C2/c", "property": "Bader charges", "method": {"name": "r²SCAN, with Bader's analysis of the density", "program": "our DFT code", "known_error": "In our tests on over 100 crystals, our DFT code's and VASP's mean charges of an element differed by 0.01 e in the median, and by about 0.3 e at most, in perchlorates, where our DFT code's match a calculation with all the electrons."}, "notes": ["Sites are numbered by element in the order of the structure's list, and are given only where an element's atoms differ by 0.05 e or more.", "A Bader charge is not an oxidation state: in a salt it's usually smaller, and in an alloy it also counts how the atoms share the space.", "Our own script averages the atoms' charges, and gives any maximum of the density on a bond between two like atoms of a non-metal or metalloid to those atoms.", "The remaining notes are on the crystal's structure and ground state.", "In a wide-gap oxide of Ti, V, Nb, Ta, Mo or W, the gap in r²SCAN is typically 0 to 15% below the measured edge of absorption, by our tests."], "structure": {"cell": {"a": 14.952, "b": 10.811, "c": 5.231, "beta": 93.72}, "sites": [["Ca", "4e", 0, 0.106, 0.25], ["Nb", "8f", 0.1246, 0.3804, 0.2377], ["P", "8f", 0.1476, 0.1671, 0.7452], ["O", "4e", 0, 0.3327, 0.25], ["O", "8f", 0.0842, 0.0689, 0.6342], ["O", "8f", 0.1117, 0.4751, 0.9267], ["O", "8f", 0.1191, 0.2141, 0.006], ["O", "8f", 0.1495, 0.2752, 0.5526], ["O", "8f", 0.2439, 0.1155, 0.7862]], "relaxed_in": "r²SCAN", "starting_structure": "a calculated one from the Materials Project"}, "values": {"mean_charges_e": {"Ca": 1.67, "Nb": 2.97, "P": 3.9, "O": -1.4}, "charges_of_unlike_sites_e": {"O1": -1.19, "O2": -1.57, "O3": -1.1, "O4": -1.53, "O5": -1.47, "O6": -1.44}, "mean_basin_volumes_Å3": {"Ca": 11.7, "Nb": 9.0, "P": 2.8, "O": 15.6}}, "ground_state": {"method": "r²SCAN", "program": "our DFT code", "energy_above_hull_meV_per_atom": 0, "magnetic_order": "none"}, "run_times": {"this_property": ["Our DFT code, r²SCAN single point with Bader charges (32 atoms, 96 k-points): 26 s on 16 vCPUs (AMD EPYC)."]}}